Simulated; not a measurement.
{"formula": "FeAl6", "space_group": "Cmcm", "property": "optical response and colour of a metal", "method": {"name": "r²SCAN", "program": "dft", "known_error": "In our tests on 21 metals, its reflectance near 633 nm missed the measured one by 4 percentage points in the median, but by 19 to 28 in copper, TiN and AuAl₂, and in an earlier test by 38 in VN."}, "notes": ["The spectrum is that of independent particles, without local fields or spin–orbit coupling. The free electrons' damping isn't calculated, but taken as 0.1 eV. The transitions between bands are smeared by 0.1 eV, and their lifetimes, which would smooth peaks and dips, are left out.", "A reflectance is a flat surface's at normal incidence, and the colour is that of its mirror reflection in daylight. They and ε are means over polarisations. The film is free-standing and has that mean ε, and the sunlight is AM1.5G. The sphere is far smaller than the wavelength, and a value for a range is a mean over photon energy.", "The lowest plasmon is taken as the first energy at which ε₁ rises through zero with an ε₂ under 2, or under 5 if that zero is sharp. The strongest peak of energy loss can lie far higher. Over 8 eV ε₁ often grazes zero, so the plasmon can be many eV wide, and another zero could have counted. Its energy hasn't been tested against measurement.", "The remaining notes are on the crystal's structure and ground state.", "r²SCAN puts the magnetic metals Cr, Fe and Co too low in energy beside many of their compounds, so one that has been made can seem unstable, most of all where that element is among its competing phases."], "structure": {"cell": {"a": 7.378, "b": 6.392, "c": 8.706}, "sites": [["Fe", "4c", 0, 0.0388, 0.25], ["Al", "8e", 0.1767, 0, 0], ["Al", "8f", 0, 0.353, 0.0988], ["Al", "8g", 0.1819, 0.7088, 0.25]], "relaxed_in": "r²SCAN", "starting_structure": "a calculated one from the Materials Project"}, "values": {"unscreened_plasma_energy_of_free_electrons_eV": 3.26, "least_unscreened_plasma_energy_over_polarisations_eV": 1.89, "polarisation_of_plasmon_and_onset": "along b", "lowest_plasmon_eV": 17.56, "interband_onset_eV": null, "reflectance_percent": {"450 nm": 64, "550 nm": 61, "633 nm": 63, "650 nm": 63}, "permittivity_at_633_nm": {"ε1": 4.6, "ε2": 40}, "interband_ε2": {"0.5 eV": 68, "0.75 eV": 37, "1 eV": 34, "1.25 eV": 38, "1.5 eV": 46, "2 eV": 39, "3 eV": 36, "5 eV": 7.2}, "colour_CIELAB": {"L*": 83, "a*": 1, "b*": -2, "C*": 2}, "sunlight_absorbed_by_an_opaque_piece_percent": 37, "daylight_through_a_10_nm_film_percent": 10, "width_of_hyperbolic_range_eV": 0.0, "absorption_of_a_small_sphere_in_water_um2_per_um3": {"400 to 700 nm": 6.7, "700 to 1350 nm": 2.5}, "mean_interband_ε2_from_800_to_2500_nm": 41}, "ground_state": {"method": "r²SCAN", "program": "dft", "energy_above_hull_meV_per_atom": 6, "magnetic_order": "none"}, "notes_on_the_results": {"notes": ["The free electrons' plasma energy is 3.26 eV (1.9 along a, 4.1 along b and 3.4 along c). The plasmon is given for light polarised along b, where the crystal conducts best. That polarisation's ε₁ first rises through zero at 0.94 eV, but with an ε₂ of 34 that is too damped to count as a plasmon. The lowest zero that is sharp, or has little loss, is the plasmon at 17.56 eV.", "Up to 8 eV, the mean ε₂ of the transitions between bands has a local peak of 49 at 1.6 eV. For light polarised along b, the ε₂ of the transitions between bands is already over 1 at 0.3 eV, the lowest energy that is looked at, so no onset is given. A clear window, in which it stays under 1 just above the plasmon, is looked for only where the plasmon lies under 5 eV.", "At 633 nm, depending on the polarisation, it reflects 61% along a, 61% along b and 66% along c, a contrast of 5 points.", "The absorption of a small sphere of it in water has no strong, clear peak between 0.5 and 5 eV, but rises to 38 μm² per μm³ by 5 eV. The sphere's plasmon needs ε₁ near −3.5 and a small ε₂.", "From 1.99 eV to 2.87 eV, ε₁ is negative for one polarisation and positive for another, and that is the widest of several such stretches. But to count as hyperbolic it has to be larger in size than ε₂ in both, and no such range is 0.05 eV wide. Within that stretch it comes nearest at 2.49 eV, where ε is 8.9 + 43i along a, 3.7 + 31i along b and −8.4 + 40i along c."]}, "run_times": {"this_property": ["r²SCAN single point with independent-particle optics (14 atoms, 294 k-points, 73 empty bands): 25 min on 4 vCPUs (Intel Xeon)."]}}